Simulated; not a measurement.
{"formula": "CaLa3Co2O8", "space_group": "Cm", "property": "electronic permittivity and Born charges", "method": {"name": "HSE06 perturbation theory, with the ions held, on the structure from r²SCAN+U (U = 2.3 eV on Co), in its magnetic order", "program": "dft", "known_error": "In our tests of HSE06 on 15 magnetic insulators, beside four in which it gave no value or didn't finish, the electronic permittivity was typically 6% from the measured one, and no crystal's mean error was much over 10%, except in two compounds of Eu, whose values were 20 and 51% too high."}, "notes": ["The indices and the reflectance, at normal incidence, hold well below the gap and above the vibrations, and the polarisability is by Clausius and Mossotti's relation. A single permittivity is a mean over directions, and the single index and the reflectance follow from the mean electronic permittivity. The principal indices are listed lowest first, and the birefringence is their spread.", "Tensors have x along a and y in the plane of a and b, and a Born tensor is that of the atom at its site's listed position, with a row for each direction of the field. An element's sites are numbered in the structure's order.", "The structure's stability wasn't tested in HSE06.", "The remaining notes are on the crystal's structure and ground state.", "In our tests on oxides, the gap in r²SCAN with a U missed measured ones by 0.5 eV on average, and was about as often too wide as too narrow.", "r²SCAN+U can choose the wrong magnetic order, or give one to a crystal that really has none.", "With a U, an order of the d orbitals can distort a crystal far more than it really does."], "caution": "Some of these results are doubtful; see the notes after them.", "structure": {"cell": {"a": 12.599, "b": 5.347, "c": 5.493, "beta": 90.51}, "sites": [["Ca", "2a", 0, 0, 0], ["La", "2a", 0.2161, 0, 0.4985], ["La", "2a", 0.4979, 0, 0.4685], ["La", "2a", 0.7189, 0, 0.975], ["Co", "2a", 0.3629, 0, 0.9847], ["Co", "2a", 0.8639, 0, 0.4853], ["O", "2a", 0.0363, 0, 0.4276], ["O", "2a", 0.1846, 0, 0.9358], ["O", "2a", 0.5344, 0, 0.029], ["O", "2a", 0.6807, 0, 0.5301], ["O", "4b", 0.3464, 0.2541, 0.2421], ["O", "4b", 0.372, 0.2561, 0.7305]], "relaxed_in": "r²SCAN+U (U = 2.3 eV on Co)", "starting_structure": "a calculated one from the Materials Project"}, "values": {"electronic_permittivity": 5.54, "refractive_index": 2.35, "principal_refractive_indices": [2.144, 2.445, 2.456], "birefringence": 0.312, "reflectance_below_the_gap": 0.163, "electronic_polarisability_Å3_per_formula_unit": 26.6, "electronic_permittivity_tensor": [[4.6, 0, 0.05], [0, 5.98, 0], [0.05, 0, 6.03]], "born_charges_e": [{"site": "Ca", "mean": 2.48, "tensor": [[2.64, 0, 0.08], [0, 2.17, 0], [0.02, 0, 2.63]]}, {"site": "La1", "mean": 4.04, "tensor": [[4.54, 0, 0.04], [0, 3.97, 0], [-0.08, 0, 3.6]]}, {"site": "La2", "mean": 4.15, "tensor": [[4.72, 0, -0.18], [0, 4.11, 0], [0.07, 0, 3.61]]}, {"site": "La3", "mean": 4.14, "tensor": [[4.44, 0, 0.17], [0, 3.64, 0], [0.08, 0, 4.33]]}, {"site": "Co1", "mean": 2.23, "tensor": [[1.88, 0, 0.02], [0, 2.26, 0], [-0.09, 0, 2.55]]}, {"site": "Co2", "mean": 2.81, "tensor": [[2.36, 0, -0.07], [0, 3.07, 0], [0.29, 0, 3.0]]}, {"site": "O1", "mean": -2.54, "tensor": [[-3.56, 0, -0.2], [0, -2.3, 0], [-0.18, 0, -1.75]]}, {"site": "O2", "mean": -2.57, "tensor": [[-2.36, 0, 0.11], [0, -2.6, 0], [0.17, 0, -2.76]]}, {"site": "O3", "mean": -2.62, "tensor": [[-3.32, 0, 0.31], [0, -1.86, 0], [0.22, 0, -2.67]]}, {"site": "O4", "mean": -2.63, "tensor": [[-3.27, 0, -0.31], [0, -2.27, 0], [-0.29, 0, -2.36]]}, {"site": "O5", "mean": -2.43, "tensor": [[-2.03, 0.13, -0.11], [-0.08, -2.54, -0.52], [-0.28, -0.62, -2.72]]}, {"site": "O6", "mean": -2.31, "tensor": [[-2.01, 0.22, 0.13], [0.2, -2.55, 0.62], [0.17, 0.5, -2.37]]}]}, "ground_state": {"method": "r²SCAN+U", "program": "dft", "energy_above_hull_meV_per_atom": 11, "magnetic_order": "antiferromagnetic"}, "notes_on_the_results": {"notes": ["Where the gap without exact exchange is narrow or closed, as it is here, HSE06's electronic permittivity can be far off.", "The remaining notes are on the crystal's structure and ground state.", "The crystal's relaxation began in space group Amm2 with 14 atoms in the primitive cell, and didn't keep that symmetry."]}, "run_times": {"this_property": ["HSE06 single point (28 atoms, 24 k-points, spin-polarised): 13 min on 16 vCPUs (AMD EPYC).", "HSE06 DFPT permittivity and Born charges with their ground state (28 atoms, 24 k-points, further k-points of its own for the field's response, spin-polarised): 71 min on 32 vCPUs (Intel Xeon).", "Together these used 41 vCPU-hours."]}}